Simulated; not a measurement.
{"series": "The Ni vacancy on Ni2Al3 (D513)", "what_changes": "the face", "about": "These values are gathered from the members' own records, and the series may have further members that aren't given here. A pair of members is compared in the methods that have both. The methods disagree on it if two put it in opposite orders, each by more than any stated margin, and it's otherwise too close to tell if one is within that margin. Signs are counted likewise. A percentage is null where the mean size is within the margin. Agreement between methods doesn't show that they're right.", "quantities": [{"quantity": "its migration barrier in the easiest direction, in eV", "methods_and_checks": ["Plane-wave DFT, on the structures of each member's meta-GGA, which began from a learned potential's search. PBEsol and RPBE are single points. A migration barrier is the highest saddle of the lowest route found on which the defect advances without end, over the lowest form that has the same atoms, which needn't lie on that route. The faces are bare and relaxed, and are ideal cuts unless a note says otherwise. A plane's energy here is the mean of an ideal cut's two sides, so a single face of another plane can be lower. This method missed its lab check. The main method differed from 11 measured barriers of a metal's own adatom, on faces of Al, Cu, Ir, Rh and W, by 22% on average (9 too high), and gave no value for 1 more. Our limit for passing is 20%. Vacancies, formation energies and compounds' faces are unchecked."], "members": [{"member": "(0001)", "note": "Its cell has 90 sites. In r²SCAN the Al adatom on (0001) forms for under 0.15 eV, so in equilibrium this face wouldn't stay as it was cut.", "r²SCAN": 2.21, "PBEsol": 2.09, "RPBE": 1.84}, {"member": "(01-11)", "note": "Its cell has 85 sites. In r²SCAN the Ni vacancy on (01-11) forms for under 0.15 eV, so in equilibrium this face wouldn't stay as it was cut.", "r²SCAN": 2.08, "PBEsol": 1.97, "RPBE": 1.82}, {"member": "(10-10)", "note": "Its cell has 104 sites. In r²SCAN the Ni vacancy on (10-10) rests at 0 K as Al vacancy and Al on Ni's site, which is 0.08 eV lower, and its barrier counts from there.", "r²SCAN": 2.35, "PBEsol": 2.25, "RPBE": 1.88}, {"member": "(10-11)"}, {"member": "(11-20)", "note": "Its cell has 100 sites. In r²SCAN the Al adatom on (11-20) forms for under 0.15 eV, so in equilibrium this face wouldn't stay as it was cut.", "r²SCAN": 2.04, "PBEsol": 1.99, "RPBE": 1.75}]}, {"quantity": "its activation energy in the easiest direction, with its effective formation from the bulk at the exact composition, in eV", "methods_and_checks": ["Plane-wave DFT, on the structures of each member's meta-GGA, which began from a learned potential's search. PBEsol and RPBE are single points. A migration barrier is the highest saddle of the lowest route found on which the defect advances without end, over the lowest form that has the same atoms, which needn't lie on that route. The faces are bare and relaxed, and are ideal cuts unless a note says otherwise. A plane's energy here is the mean of an ideal cut's two sides, so a single face of another plane can be lower. This method missed its lab check. The main method differed from 11 measured barriers of a metal's own adatom, on faces of Al, Cu, Ir, Rh and W, by 22% on average (9 too high), and gave no value for 1 more. Our limit for passing is 20%. Vacancies, formation energies and compounds' faces are unchecked."], "members": [{"member": "(0001)", "note": "Its cell has 90 sites. In r²SCAN the Al adatom on (0001) forms for under 0.15 eV, so in equilibrium this face wouldn't stay as it was cut.", "r²SCAN": 2.66, "PBEsol": 2.5, "RPBE": 2.29}, {"member": "(01-11)", "note": "Its cell has 85 sites. In r²SCAN the Ni vacancy on (01-11) forms for under 0.15 eV, so in equilibrium this face wouldn't stay as it was cut.", "RPBE": 2.0}, {"member": "(10-10)", "note": "Its cell has 104 sites. In r²SCAN the Ni vacancy on (10-10) rests at 0 K as Al vacancy and Al on Ni's site, which is 0.08 eV lower, and its barrier counts from there.", "r²SCAN": 2.64, "PBEsol": 2.47}, {"member": "(10-11)"}, {"member": "(11-20)", "note": "Its cell has 100 sites. In r²SCAN the Al adatom on (11-20) forms for under 0.15 eV, so in equilibrium this face wouldn't stay as it was cut.", "r²SCAN": 2.29, "PBEsol": 2.16, "RPBE": 2.03}]}]}